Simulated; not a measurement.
{"formula": "Rb2IrO2F4", "space_group": "C2/m", "property": "effective masses", "method": {"name": "r²SCAN without spin–orbit coupling or phonons, as the bare bands' conductivity masses, averaged over each edge's carriers at 300 K", "program": "The DFT code and BoltzTraP2 26.3.1"}, "notes": ["A carrier's mass is the harmonic mean over directions.", "The distance to the next band is the least at one k-point, among the states within 0.1 eV of the edge.", "The masses are averaged over magnetic domains.", "Spin–orbit coupling on its heavy atoms can change the masses markedly.", "The moments are held in their order, which a real crystal may have lost at 300 K. Another order, even of nearly the same energy, can halve or double a heavy mass.", "Values are capped at 50 mₑ. A heavier mass is only rough, and the interpolation's noise can make it far too light.", "The remaining notes are on the crystal's structure and ground state.", "The magnetic orders were compared without spin–orbit coupling, which is strong on Ir, and can change which is lowest.", "r²SCAN can choose the wrong magnetic order, or give one to a crystal that really has none."], "caution": "Some of these results are doubtful; see the notes after them.", "structure": {"cell": {"a": 10.215, "b": 6.038, "c": 4.788, "beta": 91.13}, "sites": [["Rb", "4i", 0.3347, 0, 0.7028], ["Ir", "2a", 0, 0, 0], ["O", "4i", 0.1397, 0, 0.2281], ["F", "8j", 0.0813, 0.2385, 0.7852]], "relaxed_in": "r²SCAN", "starting_structure": "a calculated one from the Alexandria database"}, "values": {"electron_mass_mₑ": 43, "electron_masses_by_direction_mₑ": {"along a": 21, "along b": "over 50", "along c": "over 50"}, "electron_density_of_states_mass_mₑ": 19, "effective_density_of_conduction_states_at_300_K_per_cm3": 2e+21, "distance_to_the_next_conduction_band_of_its_spin_eV": 0.27, "hole_mass_mₑ": "over 50", "hole_masses_by_direction_mₑ": {"normal to the bc plane": 28, "along b": "over 50", "along c": "over 50"}, "hole_density_of_states_mass_mₑ": 20, "effective_density_of_valence_states_at_300_K_per_cm3": 2.2e+21, "distance_to_the_next_valence_band_of_its_spin_eV": 1.05}, "ground_state": {"method": "r²SCAN", "program": "dft", "energy_above_hull_meV_per_atom": 25, "magnetic_order": "antiferromagnetic"}, "notes_on_the_results": {"notes": ["Electrons: 20.8 mₑ along a, 58 along b and 270 along c, with a harmonic mean of 43.4. Their density-of-states mass, with all bands and valleys, is 18.8 mₑ. At the edge's own wavevector, the next band of its spin lies 0.27 eV higher. Among the states within 0.1 eV of the edge, that vertical distance is no smaller.", "Holes: 27.8 mₑ normal to the bc plane, 58 along b and 330 along c, with a harmonic mean of 53. Their density-of-states mass, with all bands and valleys, is 19.6 mₑ. At the edge's own wavevector, the next band of its spin lies 1.15 eV lower. Among the states within 0.1 eV of the edge, that vertical distance falls to about 1.05 eV.", "The gap of these bands, 0.37 eV, is well under HSE06's, 1.82, so their edges may be other states than the real ones, or have other shapes.", "The magnetic cell is twice as large as the crystal's primitive cell. That folds the bands, so the next band can be the same one, brought from another wavevector.", "The remaining notes are on the crystal's structure and ground state.", "Without a U, the gap in r²SCAN of a compound with moments on an open d shell can be several times too narrow."], "on_the_method": {"known_error": "We have no test on magnets or on bands as narrow as its electrons' and holes', whose masses depend strongly on the functional, and whose real carriers often hop as small polarons."}}, "run_times": {"this_property": ["r²SCAN single point with band energies, 4 runs (18 atoms, 120 k-points, spin-polarised): from 10 s (bands at 40 k-points) to 1.9 min (bands at 320 k-points) on 16 vCPUs, summing to 3.6 min.", "BoltzTraP2, band interpolation and Boltzmann transport (18 atoms, 6 bands, 106 irreducible k-points): 5 s on 4 vCPUs (AMD EPYC).", "Together these used 58 vCPU-minutes."]}}